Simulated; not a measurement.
{"formula": "W4Ir5Ga", "space_group": "P4/mmm", "property": "electric field gradients and quadrupole couplings", "method": {"name": "r²SCAN", "program": "dft", "known_error": "These runs use's own PAW data, which differ from the ground state's."}, "notes": ["The gradients are for atoms at rest. Vzz is the tensor's principal value of largest size. A coupling is the size of eQVzz/h, for the isotope's tabulated quadrupole moment Q (Stone, IAEA, INDC(NDS)-0833, 2021). A site's number counts its element's sites in the structure's order.", "Spin–orbit coupling is left out, which can move the gradients at and beside W and Ir. In our tests it moved some heavy elements' by next to nothing, and Bi's in Bi₂Se₃ by over half.", "We haven't compared a gradient at W1 and W2 with measurement, so the known error doesn't cover it."], "caution": "Some of these results are doubtful; see the notes after them.", "values": {"sites": {"W1": {"Vzz_1e21_V_per_m2": 7.23, "asymmetry": 0.0}, "W2": {"Vzz_1e21_V_per_m2": 6.03, "asymmetry": 0.0}, "Ir1": {"Vzz_1e21_V_per_m2": -7.31, "asymmetry": 0.0, "Vzz_axis": "along c", "isotope": "191Ir", "quadrupole_coupling_size_MHz": 144, "highest_NQR_line_MHz": 72.1}, "Ir2": {"Vzz_1e21_V_per_m2": -6.01, "asymmetry": 0.0, "Vzz_axis": "along c", "isotope": "191Ir", "quadrupole_coupling_size_MHz": 119, "highest_NQR_line_MHz": 59.3}, "Ir3": {"Vzz_1e21_V_per_m2": 16.8, "asymmetry": 0.0, "Vzz_axis": "along c", "isotope": "191Ir", "quadrupole_coupling_size_MHz": 331, "highest_NQR_line_MHz": 165}, "Ga": {"Vzz_1e21_V_per_m2": -2.82, "asymmetry": 0.0, "isotope": "69Ga", "quadrupole_coupling_size_MHz": 11.7, "highest_NQR_line_MHz": 5.84}}}, "structure": {"cell": {"a": 2.782, "c": 18.961}, "sites": [["W", "2g", 0, 0, 0.1026], ["W", "2g", 0, 0, 0.3074], ["Ir", "1c", 0.5, 0.5, 0], ["Ir", "2h", 0.5, 0.5, 0.2049], ["Ir", "2h", 0.5, 0.5, 0.4067], ["Ga", "1b", 0, 0, 0.5]], "relaxed_in": "r²SCAN", "starting_structure": "a calculated one from the Alexandria database"}, "ground_state": {"method": "r²SCAN", "program": "dft", "energy_above_hull_meV_per_atom": 13, "magnetic_order": "none"}, "notes_on_the_results": {"notes": ["By Löwdin's projections in the DFT code, Ir1's d orbitals hold 7.87 electrons, and dxy + dx²−y² − (dxz + dyz)/2 − dz² is +0.01, with z along the axis of Vzz; Ir2's d orbitals hold 7.87 electrons, and dxy + dx²−y² − (dxz + dyz)/2 − dz² is +0.03, with z along the axis of Vzz; Ir3's d orbitals hold 8.01 electrons, and dxy + dx²−y² − (dxz + dyz)/2 − dz² is −0.02, with z along the axis of Vzz. These counts move charge from anions to cations, so they compare only between sites with like neighbours, and to about 0.03 electron. A positive imbalance makes Vzz more positive, but uneven p orbitals, which aren't counted, often outweigh it.", "The gradient at Ir1, Ir2 and Ir3 is less sure than the known error says.", "At W1, W2 and Ga, a coarser mesh of k-points may change the gradient by up to a quarter, or by 0.04 × 10²¹ V/m² where it is small."]}, "run_times": {"this_property": ["r²SCAN single point with electric field gradients (10 atoms, 2,646 k-points): 3.5 min on 4 vCPUs (Intel Xeon).", "r²SCAN single point with electric field gradients on a coarser k-mesh as a check (10 atoms, 1,296 k-points): 51 s on 4 vCPUs (Intel Xeon).", "r²SCAN single point (10 atoms, 676 k-points): 37 s on 4 vCPUs (AMD EPYC).", "Together these used 20 vCPU-minutes."]}}